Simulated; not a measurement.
{"formula": "Fe3AgN", "space_group": "Pm-3m", "property": "magnetic ground state among collinear orders", "method": {"name": "r²SCAN", "program": "dft", "known_error": "On metals of V to Ni other than oxides and halides in our tests, it told rightly whether a magnet has a net moment or is an antiferromagnet in 82 of 96, made strong magnets' net moments 14% too large on average, and gave moments to 13 of 22 that have no magnetic order. Its competing phases and elements may have used any of our builds. Put on one zero, their energies agreed within 0.13 meV per atom in nine of ten, but about one magnetic run in fifty ended in another state."}, "notes": ["The moments are spins alone, and a site's is that within a sphere whose radius is about 0.4 of its atom's shortest bond.", "Moments that are too large can reverse the polarisation's sign, as they do in iron.", "In our tests r²SCAN made most magnetic metals' net moments too large, a few by over half. A weak moment can be several times too large, and even a large one may not be real."], "caution": "Some of these results are doubtful; see the notes after them.", "values": {"magnetic_order": "ferromagnetic", "kind_of_order_is_decided_in_this_method": true, "net_moment_μB_per_formula_unit": 8.09, "magnetisation_T": 1.61, "site_moments_μB": {"Fe": 2.58, "N": 0.03}, "spin_polarisation_at_fermi_level_percent": -79, "list_of_orders": [{"order": "parallel spins", "energy_meV_per_magnetic_atom": 0}, {"order": "spins opposed in half of the Fe–Fe pairs at 2.74 Å and all of the bridged Fe–Fe pairs at 3.88 Å", "energy_meV_per_magnetic_atom": 66}, {"order": "spins opposed in 1/4 of the Fe–Fe pairs at 2.74 Å and half of the bridged Fe–Fe pairs at 3.88 Å", "energy_meV_per_magnetic_atom": 94}]}, "structure": {"cell": {"a": 3.879}, "sites": [["Fe", "3c", 0, 0.5, 0.5], ["Ag", "1a", 0, 0, 0], ["N", "1b", 0.5, 0.5, 0.5]], "relaxed_in": "r²SCAN", "starting_structure": "a calculated one from the Alexandria database"}, "ground_state": {"method": "r²SCAN", "program": "dft", "energy_above_hull_meV_per_atom": 117}, "notes_on_the_results": {"notes": ["By their coarse meshes of k-points, the list's energies can be several meV off.", "The polarisation is averaged over about 0.1 eV, and is negative since it favours the minority spin.", "The pairs that N bridges at over 140° are Fe–N–Fe at 3.88 Å (180°).", "This is the lowest state found from seven collinear starts. The list's distances and energies, per Fe, are from rougher runs with fewer k-points, on the structure relaxed from parallel spins. With the two compared states relaxed and with the full k-points, the best other state lies 40 meV per Fe higher. The list leaves out further states, from +116 up.", "The best other state, which lay at +66 meV per Fe in the rougher runs, has relaxed into a structure that differs from the ground state's by a strain of up to 4.2%. A start with parallel spins that is relaxed from there reaches no clearly lower form."]}}